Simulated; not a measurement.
{"formula": "BaBi2O6", "space_group": "P-31m", "property": "point defect", "of": {"defect": "W on Bi's site"}, "method": {"name": "HSE06 supercell at one k-point, with the atoms held where r²SCAN left them after a search in PBEsol, and corrected for its size", "program": "VASP 6.6.1, with our DFT code for the band gap and the permittivities, and pydefect 0.10.1 for the correction", "known_error": "Twenty donors' levels were 0.13 eV from measured ones on average, but the eight deeper than 0.1 eV were 0.3 off and the worst 1.2."}, "notes": ["Charges from +1 to −1 were calculated, in a supercell of 54 atoms whose images lie 9.7 Å apart. There, at one mean-value k-point, away from Γ, VASP relaxed eight defect structures with PBEsol, and then, with r²SCAN, the best at each charge that the defect held. A relaxation stops, often at its first step in the second functional, once it is predicted to gain under 4 meV more in the first or 8 meV in the second, and that gain is counted. One that runs out of steps may have up to 50 meV left. The size correction (after Kumagai and Oba) uses a static permittivity of 8.3 to 13.0 by axis.", "Where W has a partly filled d or f shell, its levels are less sure, since its structures and spins come from semilocal functionals, and a hybrid too can misplace such a shell.", "Each charge's spin was chosen at a k-point that splits degenerate levels, and in PBEsol unless another came close there, so a higher one may be the true one. Only the nearest neighbours are listed, so longer bonds may be left out.", "In such a compound of Bi, HSE06's gap may be too wide as well as too narrow, and the levels' depths err with it.", "Spin–orbit coupling is left out, though it is strong in the 5d shell of W, so any level or spin that involves that shell is less sure.", "The remaining notes are on the crystal's structure and ground state.", "The gap in r²SCAN is typically 20 to 30% too narrow, by our tests."], "caution": "Some of these results are doubtful; see the notes after them.", "structure": {"cell": {"a": 5.606, "c": 5.779}, "sites": [["Ba", "1a", 0, 0, 0], ["Bi", "2d", "1/3", "2/3", 0.5], ["O", "6k", 0.3805, 0, 0.295]], "relaxed_in": "r²SCAN", "starting_structure": "a calculated one, made by putting other elements into a structure from the Materials Project or the Crystallography Open Database and relaxing it with the learned potential PET-OMat"}, "values": {"host_band_gap_eV": 2.82, "stable_charges": null, "transition_levels": [{"charges": "+1/-1", "above_valence_band_eV": null, "below_conduction_band_eV": null}]}, "ground_state": {"method": "r²SCAN", "program": "our DFT code", "energy_above_hull_meV_per_atom": 0, "magnetic_order": "none"}, "notes_on_the_results": {"notes": ["VASP then ran HSE06 on two of the defect's structures and on the perfect cell, with the atoms held. Those are the states that were stable in r²SCAN or might become so, with any other spin that lay lowest in PBEsol but that neither of the two could hold, and the hybrid hasn't tested any other charge. The valence-band top is the perfect cell's highest level, moved by r²SCAN's step from its k-point to the true top, and the gap of 2.8 eV is HSE06's by our DFT code. These values leave out spin–orbit coupling, which widens the ground state's gap by 0.03 eV.", "As the Fermi level rises through the gap, the defect's charge seems to go from +1 to −1. (+1/−1) isn't settled: at a charge of 0, the search for a trapped electron found only one that has at most a quarter of its orbital on any one atom, and whose depth this method can't give. Such a carrier can still be a small polaron that one atom shares with its neighbours. By r²SCAN or r²SCAN+rVV10, with the self-interaction taken out, most that we examined had over two thirds of their orbital on seven atoms. Whatever that state's energy, the charges +1 and −1 cross 2.46 eV above the valence-band top and 0.35 eV below the conduction-band bottom, so the donor level is at least that deep. The charge of −1 may not be stable at all, since the state at a charge of 0 may lie lower.", "Counting from the valence-band top, the study from r²SCAN's energies, in the same gap, has (+1/−1) unsettled at 2.57 eV. Not all of that study's levels are settled.", "At a charge of +1, it has 6 O at 1.93 Å, where Bi had 6 O at 2.11 Å. At a charge of −1, it has 6 O at 1.83 to 2.04 Å, where Bi had 6 O at 2.11 Å.", "The remaining notes are on the crystal's structure and ground state.", "Learned potentials relaxed some other structures of this formula and put them higher, and DFT didn't calculate them, so one may still be lower."]}, "run_times": {"this_property": ["Our DFT code, HSE06 single point with band energies (9 atoms, 4×4×4 k-mesh, bands at 2 k-points): 25 s on 16 vCPUs (AMD EPYC).", "Our DFT code, r²SCAN single point with band energies (9 atoms, 5×5×5 k-mesh, bands at 4 k-points): 10 s on 4 vCPUs (AMD EPYC).", "Our DFT code, r²SCAN DFPT Γ-point phonons, permittivity and Born charges with their ground state (9 atoms, 5×5×5 k-mesh, further k-points of its own for the field's response): 27 s on 16 vCPUs (AMD EPYC).", "pydefect, finite-size charge corrections, 14 runs: 2 to 3 s each on 4 vCPUs, summing to 30 s.", "Its runs, timed or not, include those on the perfect crystal, and the semilocal search for the defect's structures."]}}